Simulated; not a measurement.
{"title": "SiH₂Cl₂(g) → SiH₂Cl* + Cl*, at the two atoms of one dimer (bare Ge and bare Ge) on otherwise H-covered Ge(001)-2×1", "sort": "dissociative adsorption", "process": "epitaxy on Ge from the vapour, or its doping, pretreatment or contamination", "equation": "SiH₂Cl₂(g) → SiH₂Cl* + Cl*", "surface": "H-covered Ge(001)-2×1: rows of dimers, eight to a cell. Each dangling bond bears H, except at the reacting site. The site is the two atoms of one dimer (Ge and Ge), which are bare. What it costs to uncover a site isn't counted. In the equation, * marks a group on the surface.", "molecules": ["dichlorosilane"], "series": [{"series": "dissociative adsorption, as the crystal changes (reaction: SiH₂Cl₂(g) → SiH₂Cl* + Cl*; face: (001)-2×1; cover of the other sites: H; site: the two atoms of one dimer)", "what_changes": "the crystal", "here": "Ge, at the two atoms of one dimer (bare Ge and bare Ge)"}, {"series": "dissociative adsorption, as the reaction changes (crystal: Ge; face: (001)-2×1; cover of the other sites: H; at the two atoms of one dimer (bare Ge and bare Ge))", "what_changes": "the reaction", "here": "SiH₂Cl₂(g) → SiH₂Cl* + Cl*"}, {"series": "dissociative adsorption, as the crystal changes (reaction: SiH₂Cl₂(g) → SiH₂Cl* + Cl*; face: (001)-2×1; cover of the other sites: H; strain: that of growth on Ge; at the two atoms of one dimer (bare Ge and bare Ge))", "what_changes": "the crystal", "here": "Ge"}, {"series": "dissociative adsorption, as the face changes (reaction: SiH₂Cl₂(g) → SiH₂Cl* + Cl*; crystal: Ge; cover of the other sites: H)", "what_changes": "the face", "here": "(001)-2×1, at the two atoms of one dimer (bare Ge and bare Ge)"}, {"series": "dissociative adsorption, as the cover of the other sites changes (reaction: SiH₂Cl₂(g) → SiH₂Cl* + Cl*; crystal: Ge; face: (001)-2×1; at the two atoms of one dimer (bare Ge and bare Ge))", "what_changes": "the cover of the other sites", "here": "H"}, {"series": "dissociative adsorption, as the site's atoms change (reaction: SiH₂Cl₂(g) → SiH₂Cl* + Cl*; crystal: Ge; face: (001)-2×1; cover of the other sites: H; site: the two atoms of one dimer)", "what_changes": "the site's atoms", "here": "at the two atoms of one dimer (bare Ge and bare Ge)"}], "method": {"slab": "The slab has 7 atomic layers, and was built at the bulk's r²SCAN+rVV10 lattice constants. Its lowest two layers are held, as is the underside's ending of H. The top's reconstruction and cover were chosen, and weren't tested against others. For this record DFT relaxed all but the 64 held atoms of the slab's 158 (Ge₁₁₂H₄₆), in a periodic cell of 16.00 by 16.00 Å at 90° (2.56 nm²) that is 27.5 Å high.", "dft": "Plane-wave PAW DFT in our DFT code, with a cutoff of 510 eV (around which the plane waves fade out), the single k-point (0.25, 0.25), Gaussian smearing of 0.02 eV and a dipole correction. Each gas is one molecule in a box, at the same cutoff. Structures were converged on r²SCAN+rVV10's own forces, to 0.03 eV/Å unless a doubt says otherwise, by our optimiser, in which a learned potential only chooses the next point. Each energy is then a single point with a search for lower electronic states, magnetic ones included. The values in HSE06-D3(BJ), rev-vdW-DF2 and RPBE are such single points on r²SCAN+rVV10's structures, and not those methods' own minima or saddles. RPBE has no dispersion term, so can put a state that dispersion binds, as it does a large adsorbed molecule, far too high.", "search": "Paths were searched with the potential PET-MAD (PET-MAD-S 1.6, learned from r²SCAN without spin), with D3(BJ) added. From 2 choices of reacting atoms it relaxed 112 poses with the bonds half made, tried to climb from 18 of them to saddles, and drove the bonds from 10 other starts, and found 9 paths, repeats included. 3 of the lowest paths were then tried in DFT. The record gives one that runs downhill from the gas if there is one, and otherwise the lowest, preferring those without side reactions. Each saddle has a negative curvature in DFT, and was followed down on both sides. A lower path, or another reaction altogether, may exist. Any barrier between the gas and the path's start wasn't searched for in DFT.", "clusters": "A value “on a cluster” is the slab's in HSE06-D3(BJ), plus the named method's less HSE06-D3(BJ)'s on H14Cl2Ge9Si, which is cut from each structure around the reacting atoms, with H on its 12 cut bonds. A gas is its own cluster. Those runs are our DFT code's, all-electron and scalar-relativistic, with the functionals in x2c-TZVPPall with added diffuse functions, and with no counterpoise correction. Whatever the cluster leaves out, such as most of a molecule's binding by dispersion, stays the hybrid's. As a test of the cut, the change from r²SCAN+rVV10 to HSE06-D3(BJ) in the barrier differs by 0.07 eV between cluster and slab, or 23% of that value.", "zero_point_terms": "They are harmonic, from the vibrations of 11 atoms at and around the reacting bonds, with all the others held. Each is for r²SCAN+rVV10's own states, and needn't suit a method whose value is between others.", "warnings": "The optimiser's points go through the program's interface for dynamics, which can warn of a trajectory's energy whenever the search jumps to an unrelated structure. A real change of electronic state at a given structure shows against its single point, and is then listed as a doubt."}, "known_errors": ["This sort of step missed our check against measurements. Against 3 measured activation energies of hydrides' and HCl's sticking on Si(001) and Ge(001), with zero-point terms added and the lowest of our mechanisms for each, r²SCAN+rVV10 was off by 0.33 eV on average (98% of their mean size), and too low in each. On the same structures the error was 0.26 eV (77%) in HSE06-D3(BJ), 0.21 eV (62%) in rev-vdW-DF2, 0.19 eV (57%) in RPBE. An apparent activation energy of sticking is only a rough measure of the saddle's energy from the gas.", "In 94 random steps of this kind, a second search with two to four times the tries found a path more than 0.1 eV lower, or one with no barrier, in 6, where barriers averaged 1.0 eV. Six slower ones hadn't ended, and neither search can find a mechanism that wasn't among its routes.", "On our structures, mostly of non-metals, VASP's single points repeated 133 of r²SCAN+rVV10's barriers to 0.008 eV on average (1% of their mean size), and 159 reaction energies to 0.012 eV (1%). A finer k-mesh moved such values by under 0.01 eV on average (under 1%), and by 0.17 eV at most.", "Energies are electronic ones, extrapolated to no smearing, with no zero-point, thermal or entropy terms and no spin–orbit coupling. They hold for this slab and coverage, and the slab's size wasn't varied for this case."], "reacting_bonds": {"site_and_mechanism": "SiH₂Cl goes to a surface Ge atom and Cl to the other", "bonds_to_form": ["Si159–Ge12", "Cl160–Ge11"], "bonds_to_break": ["Si159–Cl160"]}, "outcome": "One saddle was found on the path.", "values": [{"quantity": "barrier", "definition": "The energy of the saddle less that of the adsorbed complex. The path itself starts 0.03 eV above the latter, and no barrier between those two was calculated.", "eV": {"r²SCAN+rVV10": 0.31, "HSE06-D3(BJ)": 0.38, "rev-vdW-DF2": 0.46, "RPBE": 0.34, "ωB97M-V on a cluster": 0.5}, "agreement": "The slab's 3 methods with dispersion span 0.15 eV, or 48% of r²SCAN+rVV10's value.", "zero_point_term_to_add_eV": {"r²SCAN+rVV10": -0.02}}, {"quantity": "saddle's energy from the gas", "definition": "The energy of the saddle less that of the reactants apart. It's negative where the saddle lies below the gas's level.", "eV": {"r²SCAN+rVV10": -0.1, "HSE06-D3(BJ)": -0.2, "rev-vdW-DF2": 0.06, "RPBE": 0.55, "ωB97M-V on a cluster": -0.06}, "agreement": "The slab's 3 methods with dispersion disagree on the sign, and span 0.26 eV. RPBE, without dispersion, has the opposite sign to r²SCAN+rVV10.", "zero_point_term_to_add_eV": {"r²SCAN+rVV10": -0.01}}, {"quantity": "reverse barrier", "definition": "The energy of the saddle less that of the path's end.", "eV": {"r²SCAN+rVV10": 1.5, "HSE06-D3(BJ)": 1.57, "rev-vdW-DF2": 1.33, "RPBE": 1.31, "ωB97M-V on a cluster": 1.63}, "agreement": "The slab's 3 methods with dispersion span 0.24 eV, or 16% of r²SCAN+rVV10's value.", "zero_point_term_to_add_eV": {"r²SCAN+rVV10": -0.02}}, {"quantity": "largest rise", "definition": "Each method's own largest rise from one state to a later one, between the reactants and the products, among the states that it calculated. In r²SCAN+rVV10 it's from the adsorbed complex to the saddle.", "eV": {"r²SCAN+rVV10": 0.31, "HSE06-D3(BJ)": 0.38, "rev-vdW-DF2": 0.46, "RPBE": 0.55, "ωB97M-V on a cluster": 0.5}, "agreement": "The slab's 3 methods with dispersion span 0.15 eV, or 48% of r²SCAN+rVV10's value.", "zero_point_term_to_add_eV": {"r²SCAN+rVV10": -0.02}}, {"quantity": "adsorption energy", "definition": "The energy of the adsorbed complex less that of the reactants apart. It's negative where the gas binds, before it reacts. Only places near the reacting sites were searched.", "eV": {"r²SCAN+rVV10": -0.41, "HSE06-D3(BJ)": -0.58, "rev-vdW-DF2": -0.4, "RPBE": 0.22, "ωB97M-V on a cluster": -0.57}, "agreement": "The slab's 3 methods with dispersion agree on the sign, and span 0.18 eV, or 44% of r²SCAN+rVV10's value. RPBE, without dispersion, has the opposite sign to r²SCAN+rVV10.", "zero_point_term_to_add_eV": {"r²SCAN+rVV10": 0.01}}, {"quantity": "reaction energy", "definition": "The energy of the path's end less that of the reactants apart. It's negative where the step releases energy. The product is the minimum in which this path ends, and may not be the lowest.", "eV": {"r²SCAN+rVV10": -1.6, "HSE06-D3(BJ)": -1.78, "rev-vdW-DF2": -1.28, "RPBE": -0.76, "ωB97M-V on a cluster": -1.69}, "agreement": "The slab's 3 methods with dispersion agree on the sign, and span 0.50 eV, or 31% of r²SCAN+rVV10's value. RPBE, without dispersion, has the same sign as r²SCAN+rVV10.", "zero_point_term_to_add_eV": {"r²SCAN+rVV10": 0.01}}], "rate_constants": {"about": "log₁₀ of rates in s⁻¹ over one saddle at one site, by harmonic transition-state theory. Each takes its method's energies, and r²SCAN+rVV10's quantum vibrations of the atoms that the zero-point terms cover, with those under 50 cm⁻¹ raised to that. The spread is that of the methods with dispersion. It isn't the whole error, since tunnelling, other paths, anharmonic motion and the other atoms' entropy are left out. None is given where a barrier is too low for the theory, or from a molecule that the method binds by under 3kT. They haven't been checked against measurements, and aren't rates of growth or etching.", "tables": [{"of": "From the gas over the saddle. It's for a free site and an ideal gas at 1 Torr, and holds while adsorbed molecules mostly desorb again. None is given where they would mostly fill the site.", "rates": [{"celsius": 300, "log10_per_second": {"r²SCAN+rVV10": 1.5, "HSE06-D3(BJ)": 2.4, "rev-vdW-DF2": 0.1, "RPBE": -4.3, "ωB97M-V on a cluster": 1.2}, "spread_in_decades": 2.3}, {"celsius": 400, "log10_per_second": {"r²SCAN+rVV10": 1.5, "HSE06-D3(BJ)": 2.2, "rev-vdW-DF2": 0.3, "RPBE": -3.4, "ωB97M-V on a cluster": 1.2}, "spread_in_decades": 1.9}, {"celsius": 500, "log10_per_second": {"r²SCAN+rVV10": 1.5, "HSE06-D3(BJ)": 2.1, "rev-vdW-DF2": 0.5, "RPBE": -2.8, "ωB97M-V on a cluster": 1.2}, "spread_in_decades": 1.6}]}, {"of": "From the adsorbed complex over the saddle. The molecule can desorb instead, so this doesn't rank gases by how readily they react.", "rates": [{"celsius": 300, "log10_per_second": {"r²SCAN+rVV10": 9.0, "HSE06-D3(BJ)": 8.4, "rev-vdW-DF2": 7.8, "RPBE": null, "ωB97M-V on a cluster": 7.3}, "spread_in_decades": 1.7}, {"celsius": 400, "log10_per_second": {"r²SCAN+rVV10": 9.4, "HSE06-D3(BJ)": 8.9, "rev-vdW-DF2": 8.3, "RPBE": null, "ωB97M-V on a cluster": 8.0}, "spread_in_decades": 1.4}, {"celsius": 500, "log10_per_second": {"r²SCAN+rVV10": 9.7, "HSE06-D3(BJ)": 9.3, "rev-vdW-DF2": 8.8, "RPBE": null, "ωB97M-V on a cluster": 8.4}, "spread_in_decades": 1.3}]}, {"of": "Backwards from the path's end over the saddle.", "rates": [{"celsius": 300, "log10_per_second": {"r²SCAN+rVV10": -0.8, "HSE06-D3(BJ)": -1.4, "rev-vdW-DF2": 0.7, "RPBE": 0.9, "ωB97M-V on a cluster": -1.9}, "spread_in_decades": 2.6}, {"celsius": 400, "log10_per_second": {"r²SCAN+rVV10": 1.2, "HSE06-D3(BJ)": 0.6, "rev-vdW-DF2": 2.4, "RPBE": 2.6, "ωB97M-V on a cluster": 0.2}, "spread_in_decades": 2.2}, {"celsius": 500, "log10_per_second": {"r²SCAN+rVV10": 2.6, "HSE06-D3(BJ)": 2.2, "rev-vdW-DF2": 3.7, "RPBE": 3.9, "ωB97M-V on a cluster": 1.8}, "spread_in_decades": 1.9}]}]}, "states": {"about": "All of these are r²SCAN+rVV10's, unless a key names another method. An atom's number is its place in the cell, and a bonded neighbour is any atom within about 1.3 times the sum of the covalent radii, which at a saddle can be a mere contact. Energies count from the surface before the step, with any arriving gas far away. An imaginary wavenumber is from DFT's curvature along a direction that the optimiser's model gave, so its size is a lower limit. Stiff vibrations are the harmonic ones above 1300 cm⁻¹, of the atoms around the reacting bonds alone. Bader's charges are left out where their basins were doubtful, and on a slab with covalent bonds between like atoms, where their signs can mislead. Löwdin's are on another scale, and are too positive by the electrons that their orbitals miss, as their mean shows. A slab's gap and edges are those of the whole thin slab at its k-points, surface states and underside included, so they aren't the material's own. Those points omit Γ, so they can overstate even the slab's gap, and serve only to compare states. Where a molecule has no bound empty level, its LUMO is a state of its box. The dipole is the whole cell's, and is positive where its positive end is on top.", "in_order": [{"state": "the surface before the step", "is": "a minimum", "bonded_neighbours_Å": {"Ge11": "Ge23 2.43, Ge27 2.44, Ge12 2.50", "Ge12": "Ge11 2.50, Ge28 2.52, Ge24 2.52"}, "loewdin_charges_e": {"Ge11": 0.21, "Ge12": -0.1, "mean of all atoms": 0.03}, "gap_eV": {"r²SCAN+rVV10": 1.12, "HSE06-D3(BJ)": 1.5}, "band_edges_from_the_vacuum_eV": {"r²SCAN+rVV10": {"highest_filled": -5.08, "lowest_empty": -3.97}, "HSE06-D3(BJ)": {"highest_filled": -5.24, "lowest_empty": -3.74}}, "dipole_e_Å": 0.15}, {"state": "the arriving gas", "is": "a molecule of SiH₂Cl₂", "lengths_Å": {"Si159–Cl160": 2.04}, "stiff_vibrations_per_cm": [2268, 2280], "bonded_neighbours_Å": {"Si159": "H162 1.47, H163 1.47, Cl160 2.04, Cl161 2.04", "Cl160": "Si159 2.04"}, "loewdin_charges_e": {"Si159": 0.97, "Cl160": -0.24, "mean of all atoms": 0.07}, "homo_lumo_gap_eV": {"r²SCAN+rVV10": 7.38, "HSE06-D3(BJ)": 8.03}}, {"state": "the adsorbed complex", "is": "a minimum off the path, the lowest that was found with the gas whole, which may lie at another site", "energy_eV": -0.41, "lengths_Å": {"Si159–Cl160": 2.06, "Cl160–Ge11": 3.22, "Si159–Ge11": 3.95}, "stiff_vibrations_per_cm": [2253, 2283], "bonded_neighbours_Å": {"Ge11": "Ge27 2.44, Ge23 2.45, Ge12 2.52", "Si159": "H163 1.47, H162 1.47, Cl161 2.04, Cl160 2.06", "Cl160": "Si159 2.06"}, "loewdin_charges_e": {"Ge11": 0.21, "Si159": 0.93, "Cl160": -0.2, "mean of all atoms": 0.03}, "gap_eV": {"r²SCAN+rVV10": 1.23, "HSE06-D3(BJ)": 1.61}, "dipole_e_Å": 0.15}, {"state": "the path's start", "is": "a minimum", "energy_eV": -0.38, "lengths_Å": {"Si159–Ge12": 3.71, "Cl160–Ge11": 2.84, "Si159–Cl160": 2.08}}, {"state": "the saddle", "is": "a saddle", "energy_eV": -0.1, "lengths_Å": {"Si159–Ge12": 2.64, "Cl160–Ge11": 2.41, "Si159–Cl160": 2.31}, "angles_deg": {"Cl160–Si159–Ge12": 83, "Si159–Cl160–Ge11": 102}, "imaginary_wavenumber_per_cm": 82, "stiff_vibrations_per_cm": [2187, 2235], "bonded_neighbours_Å": {"Ge11": "Cl160 2.41, Ge27 2.44, Ge23 2.44, Ge12 2.47", "Ge12": "Ge28 2.47, Ge24 2.47, Ge11 2.47, Si159 2.64", "Si159": "H162 1.48, H163 1.48, Cl161 2.13, Cl160 2.31, Ge12 2.64", "Cl160": "Si159 2.31, Ge11 2.41"}, "loewdin_charges_e": {"Ge11": 0.23, "Ge12": -0.1, "Si159": 0.77, "Cl160": -0.12, "mean of all atoms": 0.03}, "gap_eV": {"r²SCAN+rVV10": 1.77, "HSE06-D3(BJ)": 2.16}, "dipole_e_Å": -0.31}, {"state": "the path's end", "is": "a minimum", "energy_eV": -1.6, "lengths_Å": {"Si159–Ge12": 2.37, "Cl160–Ge11": 2.2, "Si159–Cl160": 3.96}, "stiff_vibrations_per_cm": [2206, 2226], "bonded_neighbours_Å": {"Ge11": "Cl160 2.20, Ge23 2.45, Ge27 2.45, Ge12 2.51", "Ge12": "Si159 2.37, Ge24 2.45, Ge28 2.45, Ge11 2.51", "Si159": "H162 1.48, H163 1.48, Cl161 2.06, Ge12 2.37", "Cl160": "Ge11 2.20"}, "loewdin_charges_e": {"Ge11": 0.31, "Ge12": -0.06, "Si159": 0.67, "Cl160": -0.27, "mean of all atoms": 0.03}, "gap_eV": {"r²SCAN+rVV10": 1.78, "HSE06-D3(BJ)": 2.17}, "dipole_e_Å": -0.1}]}, "structures": {"about": "Positions in Å of the reacting groups and the atoms that hold them, with the vacuum along +z. The slab is periodic in its plane, so two bonded atoms may be printed a cell apart. The minima and saddles are r²SCAN+rVV10's.", "the path's start": "Ge11 9.05 8.00 15.00; Ge12 11.48 8.00 15.73; Ge23 8.10 5.96 14.05; Ge24 11.88 6.10 14.12; Ge27 8.10 10.04 14.05; Ge28 11.88 9.90 14.12; Si159 9.35 7.97 18.77; Cl160 7.70 7.99 17.50; Cl161 8.63 7.95 20.68; H162 10.09 6.73 18.51; H163 10.10 9.21 18.54", "the saddle": "Ge11 8.91 8.00 15.06; Ge12 11.35 8.00 15.49; Ge23 8.09 5.93 14.06; Ge24 11.90 6.04 14.10; Ge27 8.09 10.07 14.06; Ge28 11.90 9.96 14.10; Si159 10.95 7.98 18.11; Cl160 8.73 8.01 17.47; Cl161 10.22 8.00 20.10; H162 11.62 6.67 18.16; H163 11.70 9.25 18.19", "the path's end": "Ge11 8.77 8.00 15.26; Ge12 11.28 7.99 15.34; Ge23 8.11 5.97 14.05; Ge24 11.89 5.99 14.06; Ge27 8.11 10.04 14.07; Ge28 11.89 10.01 14.09; Si159 11.96 7.89 17.61; Cl160 8.01 7.95 17.32; Cl161 11.35 9.59 18.60; H162 11.35 6.72 18.28; H163 13.44 7.80 17.71"}, "run_times": ["relaxations with the learned potential PET-MAD and D3(BJ) (158 atoms): 27 s on 8 vCPUs (Intel Xeon).", "search for the step's paths with the learned potential PET-MAD and D3(BJ) (163 atoms): 5,550 s on 16 vCPUs (AMD EPYC).", "r²SCAN+rVV10 relaxation in our DFT code, with the learned potential PET-MAD choosing the steps, 4 runs (158 to 163 atoms): 108 to 606 s each on 16 vCPUs (AMD EPYC).", "r²SCAN+rVV10 single point in our DFT code, with a search for lower electronic states, 7 runs (158 to 163 atoms): 316 to 472 s each on 16 vCPUs (AMD EPYC, Intel Xeon).", "r²SCAN+rVV10 relaxation of a molecule in our DFT code, with the learned potential PET-MAD choosing the steps (5 atoms): 17 s on 8 vCPUs (AMD EPYC).", "r²SCAN+rVV10 single point of a molecule in our DFT code, with a search for lower electronic states (5 atoms): 21 s on 8 vCPUs (AMD EPYC).", "r²SCAN+rVV10 search for saddles and their ends in our DFT code, with the learned potential PET-MAD choosing the steps (163 atoms): 3,724 s on 16 vCPUs (AMD EPYC).", "rev-vdW-DF2 single point of a molecule in our DFT code, with a search for lower electronic states (5 atoms): 11 s on 8 vCPUs (AMD EPYC).", "RPBE single point of a molecule in our DFT code, with a search for lower electronic states (5 atoms): 7 s on 8 vCPUs (AMD EPYC).", "HSE06-D3(BJ) single point of a molecule in our DFT code, with a search for lower electronic states (5 atoms): 16 s on 8 vCPUs (AMD EPYC).", "rev-vdW-DF2 single point in our DFT code, with a search for lower electronic states (158 atoms): 143 s on 16 vCPUs (AMD EPYC).", "RPBE single point in our DFT code, with a search for lower electronic states (158 atoms): 138 s on 16 vCPUs (AMD EPYC).", "HSE06-D3(BJ) single point in our DFT code, with a search for lower electronic states (158 atoms): 40 s on one H200.", "rev-vdW-DF2 single points on 3 structures in our DFT code, with a search for lower electronic states (163 atoms): 734 s on 16 vCPUs (AMD EPYC).", "RPBE single points on 3 structures in our DFT code, with a search for lower electronic states (163 atoms): 808 s on 16 vCPUs (AMD EPYC).", "HSE06-D3(BJ) single points on 3 structures in our DFT code, with a search for lower electronic states (163 atoms): 125 s on one H200.", "r²SCAN+rVV10 force constants by finite differences in our DFT code, 4 runs (158 to 163 atoms): 803 to 3,661 s each on 16 vCPUs (AMD EPYC).", "r²SCAN+rVV10 force constants by finite differences in our DFT code (5 atoms): 58 s on 8 vCPUs (AMD EPYC).", "single points of a molecule or a capped cluster in HSE06-D3(BJ), ωB97M-V, r²SCAN+rVV10, in a triple-zeta basis, in our DFT code, 2 runs (5 to 21 atoms): 3 to 26 s each on 8 vCPUs (AMD EPYC).", "single points of a molecule or a capped cluster in HSE06-D3(BJ), ωB97M-V, r²SCAN+rVV10, in a triple-zeta basis, in our DFT code, 3 runs (26 atoms): 41 to 79 s each on 16 vCPUs (AMD EPYC, Intel Xeon)."]}